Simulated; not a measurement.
{"formula": "C13H17NO3", "space_group": "Cc", "property": "refractive index and optical absorption", "method": {"name": "r²SCAN+rVV10 by independent particles, moved to HSE06's gap, without excitons, local fields, phonons or spin–orbit coupling", "program": "dft", "known_error": "In our tests on three crystals of molecules or rare-gas atoms the refractive index was 6 to 9% too high, partly because their relaxed cells are denser than the measured ones."}, "notes": ["Local fields, which are strong in a molecule or a molecular ion, would lower the index most along its bonds, and can halve the birefringence, though they hardly changed a carbonate's.", "The onsets rest on HSE06's gap, which is too narrow in such crystals, and leave out excitons, which lower a real edge and so take back much of that error, or reverse it. In our two tests, that gap lay 0.3 and 0.4 eV above the measured edge of absorption.", "The remaining notes are on the crystal's structure and ground state.", "In a crystal of molecules, the gap in r²SCAN+rVV10 was typically 35 to 45% narrower than by G₀W₀ in our tests."], "caution": "The crystal's structure or ground state is in some doubt; see the notes after the results.", "values": {"refractive_index_at_long_wavelengths": 1.65, "electronic_permittivity": 2.72, "refractive_index_at_589_nm": 1.68, "refractive_index_at_589_nm_by_polarisation": {"at 50° from a": 1.55, "along b": 1.72, "at 25° from c": 1.75}, "birefringence_at_long_wavelengths": 0.178, "birefringence_at_589_nm": 0.195, "abbe_number": 37, "onset_of_direct_absorption_at_1_per_μm_eV": 5.21, "onset_above_band_gap_eV": 0.04, "onset_of_direct_absorption_at_10_per_μm_eV": 5.66, "direct_absorption_at_589_nm_per_μm": 0, "efficiency_of_an_ideal_solar_cell_0.5_μm_thick_by_direct_absorption_percent": 0.0}, "structure": {"cell": {"a": 14.759, "b": 9.381, "c": 9.51, "beta": 115.12}, "sites": [["C", "4a", 0, 0.0196, 0], ["C", "4a", 0.0191, 0.1677, 0.9604], ["C", "4a", 0.0972, 0.2745, 0.5415], ["C", "4a", 0.1651, 0.2457, 0.4631], ["C", "4a", 0.1868, 0.3533, 0.3806], ["C", "4a", 0.2035, 0.1094, 0.4652], ["C", "4a", 0.2439, 0.3244, 0.2994], ["C", "4a", 0.2594, 0.0802, 0.3823], ["C", "4a", 0.2795, 0.1872, 0.2986], ["C", "4a", 0.3168, 0.3134, 0.9494], ["C", "4a", 0.4172, 0.2412, 0.0138], ["C", "4a", 0.4448, 0.1795, 0.784], ["C", "4a", 0.4862, 0.2684, 0.933], ["H", "4a", 0.0178, 0.1752, 0.8453], ["H", "4a", 0.0546, 0.4324, 0.6247], ["H", "4a", 0.0919, 0.202, 0.0484], ["H", "4a", 0.1196, 0.2064, 0.645], ["H", "4a", 0.1579, 0.4596, 0.3799], ["H", "4a", 0.1902, 0.0257, 0.533], ["H", "4a", 0.2586, 0.4092, 0.2344], ["H", "4a", 0.263, 0.2477, 0.9708], ["H", "4a", 0.2882, -0.0262, 0.3842], ["H", "4a", 0.2889, 0.3387, 0.8262], ["H", "4a", 0.3248, 0.4143, 1.011], ["H", "4a", 0.324, 0.164, 0.2352], ["H", "4a", 0.3675, 0.2081, 0.7096], ["H", "4a", 0.4488, 0.0661, 0.8111], ["H", "4a", 0.4895, 0.199, 0.7192], ["H", "4a", 0.4632, 0.2604, 0.4673], ["H", "4a", 0.4904, 0.4428, 0.7925], ["O", "4a", 0.104, 0.4202, 0.583], ["O", "4a", 0.4399, 0.1546, 0.1192], ["O", "4a", 0.5005, 0.4895, 0.1274], ["N", "4a", 0.4832, 0.418, 0.8922]], "relaxed_in": "r²SCAN+rVV10", "starting_structure": "a measured one from the Crystallography Open Database"}, "ground_state": {"method": "r²SCAN+rVV10", "program": "dft", "energy_above_hull_meV_per_atom": 148, "magnetic_order": "none"}, "notes_on_the_results": {"notes": ["Every transition is moved up by 1.16 eV, which makes the least direct gap 5.17 eV, as in HSE06. That is also its band gap.", "The transition across r²SCAN+rVV10's least direct gap, at Γ, is forbidden or nearly so: its Kane energy 2|p|²/m is under 0.01 eV. The first transition at that point whose mean Kane energy is 1 eV or more lies 1.18 eV higher.", "The polarisations' onsets lie close together: their spread, from where one reaches 1 per μm to where all do, is 0.08 eV.", "Up to 12 eV, the mean ε₂, smoothed by 0.1 eV, has peaks of 6.3 at 6.5 eV, 1.4 at 8.8 eV and 1.4 at 9.6 eV.", "The remaining notes are on the crystal's structure and ground state.", "The crystal's relaxation moved far from the starting structure.", "Its volume ends 10% smaller than in the measured structure from which it began. The calculation leaves out thermal and zero-point expansion."]}, "run_times": {"this_property": ["HSE06 single point with band energies (68 atoms, 12 k-points, bands at 3 k-points): 46 s on 16 vCPUs (Intel Xeon).", "r²SCAN+rVV10 single point with independent-particle optics (68 atoms, 30 k-points, 245 bands, k·p interpolation between the k-points): 79 s on 16 vCPUs (Intel Xeon).", "r²SCAN+rVV10 single point with independent-particle optics (68 atoms, 30 k-points, 1 k-point for the optics, 99 empty bands): 31 s on 16 vCPUs (Intel Xeon).", "Together these used 42 vCPU-minutes."]}}